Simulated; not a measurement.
{"fragment": "PF2", "formula": "PF2", "face": "PtSi(011)", "about": "Part of a network of reactions for the thermal atomic layer deposition of PtSi on itself. The slab was cut from the crystal at rev-vdW-DF2's lattice (a = 5.657, b = 3.626, c = 5.967 Å), and is 8.2 Å thick, with its lowest 50% of atoms held and Si outermost. In rev-vdW-DF2 it had the lowest surface energy of 37 endings of 9 low-index faces that aren't polar, each in its smallest cell, at chemical potentials midway between those of the film's equilibria with its two neighbouring solids. In rev-vdW-DF2's tests of this slab with Cl, CO and an adatom, a finer k-mesh than the energies' moved an energy of adsorption by up to 0.02 eV (1.4%), and more held layers by 0.11 eV (9.7%), where the percentages are of those energies' mean size.", "method": "Plane-wave PAW DFT. rev-vdW-DF2 made the structures and vibrations, from starts that learned potentials proposed, and r²SCAN+rVV10, optB88-vdW and RPBE are single points on those structures. optB88-vdW is close kin to rev-vdW-DF2, so their agreement shows little, and RPBE has no dispersion, so it binds large fragments too weakly. A star marks what is adsorbed. Each fragment is alone in its cell on a clean face, where a film that grows is crowded and rough. Energies are electronic, with no zero-point energy unless they say so. The slab is Pt48Si48, with its lowest 48 atoms held, in a cell of 1.58 nm² by 25 Å, with a dipole correction. Its k-mesh is 2×2 shifted for structures and 2×2 shifted for energies, which are extrapolated from a Gaussian smearing of 0.2 eV. Each energy had a search for lower electronic states. rev-vdW-DF2's also tested for a magnet, and the other methods have spin only where it found one. Free molecules and solids were relaxed in rev-vdW-DF2 too, in cells and meshes of their own, and each method has one cutoff for them and the slab. Atoms count as bonded within 1.22 times the sum of their covalent radii plus 0.1 Å, and hollows of different stacking aren't told apart. Wavenumbers are with the slab held still, so by the reduced mass the stretch of a bond to one of its atoms is too low, by up to about half where that atom is much the lighter.", "search": "The learned potential PET-MAD relaxed 112 starts, which were made by docking it at random sites. It then tried 64 changes to the lowest. Another learned potential relaxed 144 more starts. DFT relaxed 5 of the proposed structures.", "known_errors": ["Against 9 binding energies of H, O and small molecules on Ru, Rh and Ir, derived from measurements, the mean absolute error was 0.33 eV (29% of the mean size) in rev-vdW-DF2, 0.49 (43%) in r²SCAN+rVV10, 0.33 (29%) in optB88-vdW and 0.29 (25%) in RPBE. In rev-vdW-DF2, all of them were too strong. RPBE's error is mostly that of NH₃ and two alkanes, which it binds too weakly or not at all. In rev-vdW-DF2, 7 differences between them of over 0.2 eV (0.61 on average) were 25% off, and 100% had the right sign. So rev-vdW-DF2 missed our pass mark (0.2 eV and 25%, with differences under 50% off and 85% right in sign). Trends between faces are barely tested. No measured case had a halogen, a precursor or a large ligand, or was on Mo or a compound.", "A random 75 early fragments were searched again, about three times as hard and from another seed. In rev-vdW-DF2 that found a state over 0.1 eV lower (3% of a mean formation energy) in 6 of them, by at most 0.8 eV. The larger ones among them had had about 50 to 65 starts on PET-MAD, where later ones have 112."], "first_starts_that_became_something_else_on_PET-MAD": {"PF* + F*": 37, "2 F* + P*": 1}, "formation_energy_eV": {"reaction": "2 HF(g) + PH3(g) → PF2* + 2.5 H2(g)", "rev-vdW-DF2": -1.34, "r²SCAN+rVV10": -1.53, "optB88-vdW": -1.39, "RPBE": -0.75, "range": "0.78 eV, 62% of their mean size (0.19 eV without RPBE)", "signs": "agree"}, "in_rev-vdW-DF2": {"bonded": "P to 2 Si", "bonds_to_the_slab_Å": {"P2–Si(s)": [2.34, 2.35]}, "own_bonds_Å": {"F1–P2": 1.6, "P2–F3": 1.6}, "bader_charge_e": -0.53, "bader_charges_e": {"F1": -0.79, "P2": 1.04, "F3": -0.79}, "work_function_eV": {"clean": 5.07, "with_it": 5.12}, "largest_move_of_a_slab_atom_Å": 0.16, "wavenumbers_cm-1": "31 84 113 152 165 367 386 758 763", "poses_and_their_eV_above_it_on_the_structures_mesh": [["P to 2 Si", 0.0], ["P to 1 Si", 0.02], ["P to 2 Pt and 1 Si", 0.07]], "structure_Å": "F1 0.00 0.00 2.81; P2 -0.74 0.73 1.59; F3 -1.69 1.65 2.50; Si(s) -1.72 -0.62 -0.05; Si(s) 0.56 1.77 -0.06"}, "run_times": ["a search for a fragment's poses with the learned potential PET-MAD (99 atoms): 560 s on 16 vCPUs (AMD EPYC).", "relaxations with a learned potential, and not DFT (99 atoms): 15 s on one shared H100.", "rev-vdW-DF2 relaxation of a slab, 6 runs (96 to 99 atoms): 43 to 220 s each on 16 vCPUs (AMD EPYC, Intel Xeon).", "rev-vdW-DF2 single point on a slab, with a search for lower electronic states, 4 runs (96 to 99 atoms): 25 to 388 s each on 16 vCPUs (AMD EPYC).", "r²SCAN+rVV10 single point on a slab, with a search for lower electronic states, 2 runs (96 to 99 atoms): 137 to 589 s each on 16 vCPUs (AMD EPYC, Intel Xeon).", "optB88-vdW single point on a slab, with a search for lower electronic states, 2 runs (96 to 99 atoms): 42 to 119 s each on 16 vCPUs (AMD EPYC, Intel Xeon).", "RPBE single point on a slab, with a search for lower electronic states, 2 runs (96 to 99 atoms): 25 to 56 s each on 16 vCPUs (AMD EPYC, Intel Xeon).", "rev-vdW-DF2 force constants of an adsorbate by finite differences in the DFT code (99 atoms): 361 s on 16 vCPUs (AMD EPYC)."]}